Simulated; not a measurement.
{"material": "Na₀.₅Ag₀.₅NbO₃/LaGa₀.₅In₀.₅O₃ on KTa₀.₂₅Nb₀.₇₅O₃(001)", "family": "junctions of perovskite oxides", "design": {"substrate": "KTa0.25Nb0.75O3", "face": "001", "first": "Na0.5Ag0.5NbO3", "second": "LaGa0.5In0.5O3"}, "junction": "Na₀.₅Ag₀.₅NbO₃/LaGa₀.₅In₀.₅O₃ on KTa₀.₂₅Nb₀.₇₅O₃(001)", "structure": "perovskite", "substrate": "KTa₀.₂₅Nb₀.₇₅O₃", "face": "(001)", "method": {"program": "dft", "version": "0.2.0 for most permittivities and relaxations of superlattices", "settings": "PAW at 520 eV. Each layer is relaxed in r²SCAN as a strained bulk crystal. Its band edges are those of a dielectric-dependent hybrid, which is PBE0 with its share of exact exchange set once to the inverse of the layer's electronic permittivity in r²SCAN. r²SCAN adds the shifts from a finer k-mesh and from spin–orbit coupling. The potentials at the atoms of an r²SCAN superlattice line up the two layers, whose middles are held while the interfaces relax, and the barriers are the mean of its two interfaces'."}, "check_against_measurements": {"summary": "The barrier for holes was compared with five measured junctions (Schafranek et al., 2011; Treske et al., 2015; Baniecki et al., 2017; Kim et al., 2019; Hoffmann et al., 2026), which are too few for a verdict. Two of the five are photoemission values that their authors think 0.3 and 0.4 eV too small, and two more junctions were left out since laboratories disagree. Its mean error was 0.58 eV in a value, more than the measured values' mean size of 0.34 eV, and 0.43 eV in a change between two junctions, which beats predicting no change (0.73 eV) only through one of the five. Two barriers calculated as 1.1 eV were measured as 0.16 and 0.30 eV, and one calculated as −0.54 eV as 0.15 eV. HSE06, which hadn't been chosen beforehand, did better on the same five, with 0.37 eV in a value and 0.16 eV in a change. The barrier for electrons did worse than predicting no change, with a mean error of 1.2 eV on six junctions, whose values were derived from valence offsets and gaps, or from tunnelling fits that their authors call underestimates (Kim et al., 2017 and 2019; Cho et al., 2021). Alloys and the gaps are unchecked.", "properties": {"barrier for holes": {"bar": "missed, with too few cases, an error in a change of 0.43 eV, against a bar of 0.35 and 0.73 for predicting no change, and an error in a value of 0.58 eV, against a bar of 0.17", "least_change_taken_as_resolved": "0.75 eV"}}, "failed": {"barrier for electrons": "an error in a change of 0.83 eV, against a bar of 0.13 and 0.27 for predicting no change"}}, "warnings": "An alloy is one small ordered cell, the interfaces are undoped, and the atoms don't vibrate. Whether a layer could be grown, or would relax its strain, separate or take another structure, is untested. Each bulk layer keeps a centre of inversion, so a ferroelectric is calculated unpolarised. The superlattice's free planes can polarise. In five junctions with a titanate, barring their moves in the plane changed the r²SCAN line-up by up to 0.05 eV. Relaxed in the DFT code's r²SCAN, eleven alloys' lattice constants lay from 0.1% below to 0.8% above the interpolated ones, so an alloy's strains can be out by that much. Two B cations in equal amounts are in rock-salt order, whose gap may be far from a random alloy's. The layers share an AO plane at one interface and a BO₂ plane at the other, and the barriers are the mean of the two. Those planes leave no charge even where the cations' valences differ, so any electron gas is left out.", "definitions": "The barrier for electrons is the second layer's conduction edge less the first's, and that for holes is the first's valence edge less the second's. Of the four methods, the last is the result, and the only one that the check against measurements speaks of. The substrate only sets the lattice in the plane. Strain is positive under tension, against a lattice that in an alloy is interpolated linearly between calculated ones.", "barriers_from_the_first_layer_into_the_second_eV": {"r²SCAN": {"electrons": 2.019, "holes": 0.301}, "HSE06": {"electrons": 2.017, "holes": 0.235}, "dielectric-dependent hybrid": {"electrons": 2.128, "holes": 0.604}, "that hybrid with spin–orbit coupling": {"electrons": 2.133, "holes": 0.629}}, "calculated_alignment": "straddling (type I)", "layers": [{"material": "Na₀.₅Ag₀.₅NbO₃", "is_an_ordered_model_of_an_alloy": true, "strains_along_the_cell_vectors_in_the_plane_percent": [2.28, 2.28], "principal_strains_in_the_plane_percent": [2.28, 2.28], "strain_along_the_growth_percent": -0.71, "mean_bonds_A": {"Nb–O": 2.003}, "mean_B_O_B_angles_degrees": {"in the plane": 164.1, "across the plane": 158.2}, "electronic_permittivity_r2scan": 6.32, "share_of_exact_exchange": 0.158, "orbitals_of_the_edges_r2scan": {"valence": {"O 2p": 0.668, "Ag 4d": 0.325}, "conduction": {"Nb 4d": 0.998}}, "gap_eV": {"r²SCAN": 1.709, "HSE06": 2.669, "dielectric-dependent hybrid": 2.633, "that hybrid with spin–orbit coupling": 2.604}, "structure_before_relaxing_A": {"symbols": ["O", "O", "O", "O", "O", "O", "O", "O", "O", "O", "O", "O", "Nb", "Nb", "Nb", "Nb", "Na", "Ag", "Na", "Ag"], "cell": [[5.649, 0.0, 0.0], [0.0, 5.649, 0.0], [0.0, 0.0, 7.705995]], "positions": [[1.271025, 1.553475, -0.192643], [4.095525, 1.271025, 0.192643], [1.553475, 4.377975, -0.192643], [4.377975, 4.095525, 0.192643], [0.282461, 0.0, 1.926499], [2.542039, 2.8245, 1.926499], [1.271025, 1.553475, 4.04564], [4.095525, 1.271025, 3.660355], [1.553475, 4.377975, 4.04564], [4.377975, 4.095525, 3.660355], [-0.282461, 0.0, 5.779496], [3.106961, 2.8245, 5.779496], [0.0, 0.0, 0.0], [2.8245, 2.8245, 0.0], [0.0, 0.0, 3.852997], [2.8245, 2.8245, 3.852997], [2.8245, 0.0, 1.926499], [0.0, 2.8245, 1.926499], [2.8245, 0.0, 5.779496], [0.0, 2.8245, 5.779496]]}, "structure_after_relaxing_A": {"symbols": ["O", "O", "O", "O", "O", "O", "O", "O", "O", "O", "O", "O", "Nb", "Nb", "Nb", "Nb", "Na", "Ag", "Na", "Ag"], "cell": [[5.649, 0.0, 0.0], [0.0, 5.649, 0.0], [0.0, 0.0, 7.755845]], "positions": [[1.347044, 1.476906, 7.451539], [4.132668, 1.311327, 0.189726], [1.516332, 4.337673, 7.566118], [4.301956, 4.172094, 0.304306], [0.353786, 0.110404, 1.938961], [2.452235, 2.766063, 1.938961], [1.347044, 1.476906, 4.182228], [4.132668, 1.311327, 3.688196], [1.516332, 4.337673, 4.067648], [4.301956, 4.172094, 3.573616], [5.295214, -0.110404, 5.816883], [3.196765, 2.882937, 5.816883], [0.0, 0.0, 0.0], [2.8245, 2.8245, 0.0], [0.0, 0.0, 3.877922], [2.8245, 2.8245, 3.877922], [2.850219, -0.034009, 1.938961], [-0.019904, 2.799185, 1.938961], [2.798781, 0.034009, 5.816883], [0.019904, 2.849815, 5.816883]]}}, {"material": "LaGa₀.₅In₀.₅O₃", "is_an_ordered_model_of_an_alloy": true, "strains_along_the_cell_vectors_in_the_plane_percent": [-0.44, -0.44], "principal_strains_in_the_plane_percent": [-0.44, -0.44], "strain_along_the_growth_percent": 0.66, "mean_bonds_A": {"In–O": 2.151, "Ga–O": 1.994}, "mean_B_O_B_angles_degrees": {"in the plane": 150.6, "across the plane": 150.2}, "electronic_permittivity_r2scan": 4.55, "share_of_exact_exchange": 0.22, "orbitals_of_the_edges_r2scan": {"valence": {"O 2p": 0.943, "In 4d": 0.029, "Ga 3d": 0.017, "La 4f": 0.008}, "conduction": {"O 2s": 0.256, "O 2p": 0.146, "In 5s": 0.24, "Ga 4s": 0.155, "La 5s": 0.02, "La 6s": 0.161, "La 5d": 0.005, "La 4f": 0.015}}, "gap_eV": {"r²SCAN": 4.029, "HSE06": 4.921, "dielectric-dependent hybrid": 5.365, "that hybrid with spin–orbit coupling": 5.365}, "structure_before_relaxing_A": {"symbols": ["O", "O", "O", "O", "O", "O", "O", "O", "O", "O", "O", "O", "In", "Ga", "Ga", "In", "La", "La", "La", "La"], "cell": [[5.649, 0.0, 0.0], [0.0, 5.649, 0.0], [0.0, 0.0, 8.045288]], "positions": [[1.271025, 1.553475, -0.201138], [4.095525, 1.271025, 0.201138], [1.553475, 4.377975, -0.201138], [4.377975, 4.095525, 0.201138], [0.282441, 0.0, 2.011322], [2.542059, 2.8245, 2.011322], [1.271025, 1.553475, 4.223782], [4.095525, 1.271025, 3.821505], [1.553475, 4.377975, 4.223782], [4.377975, 4.095525, 3.821505], [-0.282441, 0.0, 6.033966], [3.106941, 2.8245, 6.033966], [0.0, 0.0, 0.0], [2.8245, 2.8245, 0.0], [0.0, 0.0, 4.022644], [2.8245, 2.8245, 4.022644], [2.8245, 0.0, 2.011322], [0.0, 2.8245, 2.011322], [2.8245, 0.0, 6.033966], [0.0, 2.8245, 6.033966]]}, "structure_after_relaxing_A": {"symbols": ["O", "O", "O", "O", "O", "O", "O", "O", "O", "O", "O", "O", "In", "Ga", "Ga", "In", "La", "La", "La", "La"], "cell": [[5.649, 0.0, 0.0], [0.0, 5.649, 0.0], [-0.071459, 0.0, 8.0769]], "positions": [[1.172877, 1.69995, 7.680983], [3.932621, 1.225109, 0.406276], [1.64492, 4.423891, 7.670623], [4.404663, 3.94905, 0.395917], [0.499008, 0.139645, 2.100071], [2.289763, 2.964145, 1.938378], [1.072391, 1.599391, 4.444726], [4.033107, 1.12455, 3.642533], [1.544434, 4.52445, 4.434367], [4.50515, 4.049609, 3.632173], [5.078533, -0.139645, 5.976828], [3.287778, 2.684855, 6.138521], [-0.0, 0.0, -0.0], [2.8245, 2.8245, -0.0], [-0.03573, 0.0, 4.03845], [2.78877, 2.8245, 4.03845], [2.864301, -0.220888, 2.009695], [-0.075531, 2.603612, 2.028754], [2.71324, 0.220888, 6.067204], [0.004071, 3.045388, 6.048145]]}}], "superlattice": {"thicknesses_A": {"LaGa₀.₅In₀.₅O₃": 22.2, "Na₀.₅Ag₀.₅NbO₃": 25.2}, "atoms_held": [1, 3, 6, 8, 11, 14, 17, 20, 23, 26, 29, 31, 34, 36, 39, 42, 45, 48, 51, 53, 56, 59, 63, 66, 70, 73, 76, 79, 82, 85, 89, 92, 95, 98, 102, 105, 108, 111, 115, 118], "structure_before_relaxing_A": {"symbols": ["O", "O", "O", "O", "O", "O", "O", "O", "O", "O", "O", "O", "O", "O", "O", "O", "O", "O", "O", "O", "O", "O", "O", "O", "O", "O", "O", "O", "O", "O", "O", "O", "O", "In", "In", "In", "Ga", "Ga", "Ga", "Ga", "Ga", "In", "In", "In", "La", "La", "La", "La", "La", "La", "La", "La", "La", "La", "La", "O", "O", "O", "O", "O", "O", "O", "O", "O", "O", "O", "O", "O", "O", "O", "O", "O", "O", "O", "O", "O", "O", "O", "O", "O", "O", "O", "O", "O", "O", "O", "O", "O", "O", "O", "O", "O", "O", "O", "Nb", "Nb", "Nb", "Nb", "Nb", "Nb", "Nb", "Nb", "Nb", "Nb", "Nb", "Nb", "Nb", "Na", "Na", "Na", "Ag", "Ag", "Ag", "Na", "Na", "Na", "Na", "Ag", "Ag", "Ag"], "cell": [[5.649, 0.0, 0.0], [0.0, 5.649, 0.0], [-0.196512, 0.0, 47.417971]], "positions": [[1.047824, 1.69995, 47.022055], [1.172877, 1.69995, 7.680983], [1.101418, 1.69995, 15.757883], [3.861162, 1.225109, 8.483176], [3.789703, 1.225109, 16.560076], [1.519867, 4.423891, 47.011695], [1.64492, 4.423891, 7.670623], [1.573461, 4.423891, 15.747523], [4.333204, 3.94905, 8.472817], [4.261745, 3.94905, 16.549717], [0.499008, 0.139645, 2.100071], [0.427549, 0.139645, 10.176971], [0.35609, 0.139645, 18.253871], [2.289763, 2.964145, 1.938378], [2.218304, 2.964145, 10.015278], [2.146845, 2.964145, 18.092178], [1.072391, 1.599391, 4.444726], [1.000932, 1.599391, 12.521626], [0.929473, 1.599391, 20.598526], [4.033107, 1.12455, 3.642533], [3.961648, 1.12455, 11.719433], [3.890189, 1.12455, 19.796333], [1.544434, 4.52445, 4.434367], [1.472975, 4.52445, 12.511267], [1.401516, 4.52445, 20.588167], [4.50515, 4.049609, 3.632173], [4.433691, 4.049609, 11.709073], [4.362232, 4.049609, 19.785973], [5.078533, 5.509355, 5.976828], [5.007074, 5.509355, 14.053728], [3.287778, 2.684855, 6.138521], [3.216319, 2.684855, 14.215421], [3.14486, 2.684855, 22.292321], [0.0, -0.0, 0.0], [5.577541, -0.0, 8.0769], [5.506082, -0.0, 16.1538], [2.753041, 2.8245, 8.0769], [2.681582, 2.8245, 16.1538], [5.61327, -0.0, 4.03845], [5.541811, -0.0, 12.11535], [5.470352, -0.0, 20.19225], [2.78877, 2.8245, 4.03845], [2.717311, 2.8245, 12.11535], [2.645852, 2.8245, 20.19225], [2.864301, 5.428112, 2.009695], [2.792842, 5.428112, 10.086595], [2.721383, 5.428112, 18.163495], [5.573469, 2.603612, 2.028754], [5.50201, 2.603612, 10.105654], [5.430551, 2.603612, 18.182554], [2.71324, 0.220888, 6.067204], [2.641781, 0.220888, 14.144104], [0.004071, 3.045388, 6.048145], [5.581612, 3.045388, 14.125045], [5.510153, 3.045388, 22.201945], [1.150532, 1.476906, 23.846131], [1.150532, 1.476906, 31.601976], [1.150532, 1.476906, 39.357821], [3.936156, 1.311327, 24.340163], [3.936156, 1.311327, 32.096008], [3.936156, 1.311327, 39.851853], [4.132668, 1.311327, 0.189726], [1.31982, 4.337673, 23.96071], [1.31982, 4.337673, 31.716555], [1.31982, 4.337673, 39.4724], [4.105444, 4.172094, 24.454743], [4.105444, 4.172094, 32.210588], [4.105444, 4.172094, 39.966433], [4.301956, 4.172094, 0.304306], [0.157274, 0.110404, 26.089398], [0.157274, 0.110404, 33.845243], [0.157274, 0.110404, 41.601088], [2.255723, 2.766063, 26.089398], [2.255723, 2.766063, 33.845243], [2.255723, 2.766063, 41.601088], [1.150532, 1.476906, 28.332665], [1.150532, 1.476906, 36.08851], [1.150532, 1.476906, 43.844355], [3.936156, 1.311327, 27.838633], [3.936156, 1.311327, 35.594478], [3.936156, 1.311327, 43.350323], [1.31982, 4.337673, 28.218085], [1.31982, 4.337673, 35.97393], [1.31982, 4.337673, 43.729775], [4.105444, 4.172094, 27.724053], [4.105444, 4.172094, 35.479898], [4.105444, 4.172094, 43.235743], [5.098702, 5.538596, 22.211475], [5.098702, 5.538596, 29.96732], [5.098702, 5.538596, 37.723165], [5.098702, 5.538596, 45.47901], [3.000253, 2.882937, 29.96732], [3.000253, 2.882937, 37.723165], [3.000253, 2.882937, 45.47901], [5.452488, -0.0, 24.150437], [5.452488, -0.0, 31.906282], [5.452488, -0.0, 39.662127], [2.627988, 2.8245, 24.150437], [2.627988, 2.8245, 31.906282], [2.627988, 2.8245, 39.662127], [2.8245, 2.8245, 0.0], [5.452488, -0.0, 28.028359], [5.452488, -0.0, 35.784204], [5.452488, -0.0, 43.540049], [2.627988, 2.8245, 28.028359], [2.627988, 2.8245, 35.784204], [2.627988, 2.8245, 43.540049], [2.653707, 5.614991, 26.089398], [2.653707, 5.614991, 33.845243], [2.653707, 5.614991, 41.601088], [5.432584, 2.799185, 26.089398], [5.432584, 2.799185, 33.845243], [5.432584, 2.799185, 41.601088], [2.602269, 0.034009, 22.211475], [2.602269, 0.034009, 29.96732], [2.602269, 0.034009, 37.723165], [2.602269, 0.034009, 45.47901], [5.472392, 2.849815, 29.96732], [5.472392, 2.849815, 37.723165], [-0.176608, 2.849815, 45.47901]]}, "structure_after_relaxing_A": {"symbols": ["O", "O", "O", "O", "O", "O", "O", "O", "O", "O", "O", "O", "O", "O", "O", "O", "O", "O", "O", "O", "O", "O", "O", "O", "O", "O", "O", "O", "O", "O", "O", "O", "O", "In", "In", "In", "Ga", "Ga", "Ga", "Ga", "Ga", "In", "In", "In", "La", "La", "La", "La", "La", "La", "La", "La", "La", "La", "La", "O", "O", "O", "O", "O", "O", "O", "O", "O", "O", "O", "O", "O", "O", "O", "O", "O", "O", "O", "O", "O", "O", "O", "O", "O", "O", "O", "O", "O", "O", "O", "O", "O", "O", "O", "O", "O", "O", "O", "Nb", "Nb", "Nb", "Nb", "Nb", "Nb", "Nb", "Nb", "Nb", "Nb", "Nb", "Nb", "Nb", "Na", "Na", "Na", "Ag", "Ag", "Ag", "Na", "Na", "Na", "Na", "Ag", "Ag", "Ag"], "cell": [[5.649, 0.0, 0.0], [0.0, 5.649, 0.0], [-0.196512, 0.0, 47.417971]], "positions": [[0.988564, 1.815534, 47.217609], [1.172877, 1.69995, 7.680983], [1.093833, 1.707004, 15.761024], [3.861162, 1.225109, 8.483176], [3.782258, 1.224588, 16.565555], [1.646576, 4.562752, 47.223175], [1.64492, 4.423891, 7.670623], [1.56571, 4.422275, 15.734616], [4.333204, 3.94905, 8.472817], [4.252154, 3.959436, 16.557814], [0.478305, 0.152949, 2.099019], [0.427549, 0.139645, 10.176971], [0.355548, 0.117659, 18.239594], [2.313544, 2.961124, 1.974974], [2.218304, 2.964145, 10.015278], [2.157661, 2.972471, 18.092551], [1.08079, 1.616459, 4.444974], [1.000932, 1.599391, 12.521626], [0.852176, 1.662581, 20.505028], [4.047808, 1.162548, 3.673603], [3.961648, 1.12455, 11.719433], [3.929225, 1.159611, 19.770778], [1.552309, 4.547492, 4.430455], [1.472975, 4.52445, 12.511267], [1.334687, 4.490915, 20.593668], [4.500276, 4.075414, 3.669145], [4.433691, 4.049609, 11.709073], [4.349639, 4.057274, 19.88535], [5.08558, 5.521601, 5.983421], [5.007074, 5.509355, 14.053728], [3.290419, 2.69238, 6.155836], [3.216319, 2.684855, 14.215421], [3.060249, 2.674592, 22.320484], [0.003301, -0.01576, -0.046128], [5.577541, 0.0, 8.0769], [5.502249, 0.003492, 16.151343], [2.753041, 2.8245, 8.0769], [2.679141, 2.829323, 16.158955], [5.614413, 0.014754, 4.045317], [5.541811, 0.0, 12.11535], [5.503302, 0.030365, 20.167492], [2.796865, 2.848751, 4.073801], [2.717311, 2.8245, 12.11535], [2.618837, 2.799841, 20.195445], [2.854106, 5.47534, 2.051291], [2.792842, 5.428112, 10.086595], [2.724399, 5.435312, 18.200469], [5.582007, 2.615886, 2.072241], [5.50201, 2.603612, 10.105654], [5.428421, 2.61599, 18.185622], [2.718858, 0.228829, 6.082475], [2.641781, 0.220888, 14.144104], [0.003993, 3.05214, 6.059668], [5.581612, 3.045388, 14.125045], [5.50171, 3.122014, 22.039429], [0.98217, 1.612091, 23.852888], [1.150532, 1.476906, 31.601976], [1.074169, 1.546196, 39.306613], [3.840583, 1.227241, 24.47438], [3.936156, 1.311327, 32.096008], [3.795801, 1.19003, 39.829129], [3.978165, 1.344148, 0.461487], [1.375518, 4.370053, 23.846986], [1.31982, 4.337673, 31.716555], [1.398452, 4.415379, 39.463382], [4.221295, 4.03449, 24.405597], [4.105444, 4.172094, 32.210588], [4.212714, 4.060148, 39.96954], [4.35489, 4.034693, 0.531145], [0.178986, 0.022453, 26.109168], [0.157274, 0.110404, 33.845243], [0.139217, 0.184454, 41.563491], [2.251101, 2.78884, 26.109184], [2.255723, 2.766063, 33.845243], [2.231856, 2.827056, 41.56408], [1.064471, 1.573525, 28.326588], [1.150532, 1.476906, 36.08851], [1.088861, 1.514022, 43.835109], [3.885427, 1.274485, 27.838132], [3.936156, 1.311327, 35.594478], [3.791859, 1.177017, 43.256736], [1.432242, 4.450137, 28.265453], [1.31982, 4.337673, 35.97393], [1.386256, 4.371741, 43.690335], [4.162259, 4.134942, 27.730959], [4.105444, 4.172094, 35.479898], [4.196278, 4.030588, 43.153518], [5.018852, 5.584013, 22.290303], [5.107519, 5.516216, 29.959767], [5.098702, 5.538596, 37.723165], [5.005419, 5.541546, 45.343894], [2.999885, 2.82794, 29.967391], [3.000253, 2.882937, 37.723165], [3.044741, 2.815696, 45.441758], [5.36913, 0.217057, 24.15462], [5.452488, 0.0, 31.906282], [5.478086, -0.231828, 39.67576], [2.647095, 3.007122, 24.1771], [2.627988, 2.8245, 31.906282], [2.594245, 2.598145, 39.624036], [2.784171, 2.86374, -0.107818], [5.425574, 0.234109, 28.031528], [5.452488, 0.0, 35.784204], [5.456008, -0.264572, 43.514239], [2.654099, 3.067177, 28.041304], [2.627988, 2.8245, 35.784204], [2.584499, 2.574819, 43.456505], [2.541229, 5.875767, 26.19614], [2.653707, 5.614991, 33.845243], [2.644484, 5.318677, 41.555856], [5.519395, 2.935213, 26.159747], [5.432584, 2.799185, 33.845243], [5.378641, 2.598386, 41.559522], [2.5653, 0.230904, 22.053104], [2.607713, 0.202807, 29.992218], [2.602269, 0.034009, 37.723165], [2.649608, -0.086479, 45.306338], [5.491394, 2.941952, 30.013459], [5.472392, 2.849815, 37.723165], [-0.237094, 2.770125, 45.419396]]}}, "run_times": ["r²SCAN relaxation of a strained layer in the DFT code, 4 runs (20 atoms): 77 to 111 s each on 16 vCPUs (Intel Xeon).", "r²SCAN bands and permittivity of a strained layer in the DFT code, 2 runs (20 atoms): 132 to 149 s each on 16 vCPUs (Intel Xeon).", "r²SCAN, HSE06, dielectric-dependent hybrid and spin–orbit levels of a strained layer in the DFT code, 2 runs (20 atoms): 112 to 133 s each on 16 vCPUs (AMD EPYC).", "r²SCAN relaxation of the superlattice (120 atoms): 374 s on 16 vCPUs (Intel Xeon)."]}